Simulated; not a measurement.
{"formula": "BaAs2", "space_group": "Pc", "property": "spin–orbit splittings at the band edges", "method": {"name": "r²SCAN with spin–orbit coupling", "program": "dft", "known_error": "In our tests on 11 semiconductors with no atom heavier than tellurium, r²SCAN's split-off energies were typically 5% under the measured ones (in Carrier and Wei, arXiv:cond-mat/0403409), while its gaps are usually too narrow, and its spin splittings have had only one test against measurement (Sakano et al., arXiv:1205.3005)."}, "notes": ["The bands, and so the gap, were made self-consistent with spin–orbit coupling, with no atom moved.", "Coordinates of k are in the reciprocal axes of the conventional cell."], "caution": "The crystal's structure or ground state is in some doubt; see the notes after the results.", "structure": {"cell": {"a": 6.58, "b": 12.606, "c": 8.099, "beta": 127.96}, "sites": [["Ba", "2a", 0, 0.0771, 0], ["Ba", "2a", 0.2791, 0.2741, 0.5697], ["Ba", "2a", 0.5516, 0.4163, 0.2027], ["As", "2a", 0.1051, 0.4885, 0.2394], ["As", "2a", 0.4305, 0.0777, 0.9055], ["As", "2a", 0.5727, 0.1083, 0.4622], ["As", "2a", 0.7189, 0.155, 0.2526], ["As", "2a", 0.8529, 0.3439, 1.0026], ["As", "2a", 0.898, 0.3467, 0.7138]], "relaxed_in": "r²SCAN+rVV10", "starting_structure": "a measured one from the Crystallography Open Database"}, "values": {"r²SCAN_gap_without_the_coupling_eV": 0.54, "r²SCAN_gap_with_the_coupling_eV": 0.53, "valence_top_at": "near k = (0.37, 0, −0.12)", "conduction_bottom_at": "Γ", "valence_spin_splitting_meV": 7, "conduction_spin_splitting_meV": 0, "conduction_spin_splitting_coefficient_α_eV_Å": 0.12}, "ground_state": {"method": "r²SCAN+rVV10", "program": "dft", "energy_above_hull_meV_per_atom": 0, "magnetic_order": "none"}, "notes_on_the_results": {"notes": ["Without the coupling, neither edge is a threefold level that lies clear of the other bands, so no split-off energy is given.", "Spins at the valence edge: the band's two branches lie 6.7 meV apart. The edge is a valley away from the k-points at which time reversal makes them meet, so it has no linear coefficient. Of such points the band comes nearest to the edge at Γ, 14 meV lower, near which its branches part by 2αk, with α of 0.19 eV Å along [0 1 0], 0.10 roughly along [1 0 1], and next to nothing at right angles to both.", "Spins at the conduction edge: the band's two branches lie within 1 meV of each other. Near Γ they part by 2αk, with a linear coefficient α of 0.12 eV Å along [0 1 0], under 0.05 roughly along [2 0 3], and next to nothing at right angles to both. The spins mix Rashba's pattern with Dresselhaus's. Their component along any one axis makes up at most 88% of their squared length, with each direction of k weighted by its splitting squared. Rashba's pattern makes up 83% of the spins' squared length, with the same weights.", "The remaining notes are on the crystal's structure and ground state.", "At its size, the gap in r²SCAN+rVV10 is typically 20 to 40% too narrow, by our tests, and can be under half the real one."]}, "run_times": {"this_property": ["r²SCAN single point (18 atoms, 18 k-points): 29 s on 4 vCPUs (AMD EPYC).", "r²SCAN single point (18 atoms, 80 k-points): 26 s on 16 vCPUs (AMD EPYC).", "r²SCAN single point with band energies, 2 runs (18 atoms, 48 k-points): 47 s (bands at 21 k-points) and 56 s (bands at 108 k-points) on 16 vCPUs (AMD EPYC).", "r²SCAN+SOC single point with band energies (18 atoms, 32 k-points, with a search for the band edges over many further k-points): 3.5 min on 16 vCPUs (AMD EPYC).", "Together these used 93 vCPU-minutes."]}}